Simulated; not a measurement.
{"formula": "Ba3Hf2ZrO9", "space_group": "P-3m1", "property": "elastic stiffness", "method": {"name": "r²SCAN, from the stresses under strains of about 1% with the atoms relaxed, at 0 K", "program": "dft", "known_error": "In our tests of r²SCAN on semiconductors and insulators without moments, the bulk modulus was typically 6% from the measured one (167 crystals), and the shear modulus 4%, mostly too high (57)."}, "notes": ["The constants are the independent ones, in Voigt's notation, with x along a and y in the plane of a and b.", "The first three moduli are a polycrystal's, as Hill's means of Reuss's and Voigt's bounds, and they give the sound speeds and the Debye temperature. The hydrostatic bulk modulus is a single crystal's, in the limit of zero pressure. The minimum conductivity is Cahill's estimate of what vibrations alone would carry in the same solid fully disordered, at high temperature, and isn't the crystal's.", "An elastically stable crystal can still have unstable vibrations.", "The values leave out spin–orbit coupling.", "The remaining notes are on the crystal's structure and ground state.", "The gap in r²SCAN is typically 20 to 30% too narrow, by our tests."], "structure": {"cell": {"a": 5.92, "c": 7.251}, "sites": [["Ba", "1a", 0, 0, 0], ["Ba", "2d", "1/3", "2/3", 0.3336], ["Hf", "2d", "1/3", "2/3", 0.8344], ["Zr", "1b", 0, 0, 0.5], ["O", "3e", 0.5, 0, 0], ["O", "6i", 0.1674, 0.8326, 0.6676]], "relaxed_in": "r²SCAN", "starting_structure": "a calculated one from the Alexandria database"}, "values": {"bulk_modulus_GPa": 169, "shear_modulus_GPa": 106, "young_modulus_GPa": 263, "poisson_ratio": 0.24, "elastically_stable": true, "elastic_constants_GPa": {"C11": 306, "C12": 95.3, "C13": 104, "C33": 297, "C44": 114, "C14": -12.7}, "density_g_per_cm3": 7.58, "hydrostatic_bulk_modulus_GPa": 169, "bulk_modulus_bounds_GPa": [169, 169], "shear_modulus_bounds_GPa": [105, 107], "universal_anisotropy_index": 0.07, "bulk_over_shear_modulus": 1.59, "young_moduli_along_x_y_z_GPa": [254, 254, 243], "linear_compressibilities_along_x_y_z_per_TPa": [1.98, 1.98, 1.98], "longitudinal_sound_speed_km_per_s": 6.4, "transverse_sound_speed_km_per_s": 3.75, "mean_sound_speed_km_per_s": 4.15, "debye_temperature_K": 505, "minimum_lattice_thermal_conductivity_W_per_m_K": 1.3}, "ground_state": {"method": "r²SCAN", "program": "dft", "energy_above_hull_meV_per_atom": 0, "magnetic_order": "none"}, "run_times": {"this_property": ["r²SCAN relaxation in a fixed cell for the elastic constants, 4 runs (15 atoms, 100 k-points, 4 steps): 14 to 18 s each on 16 vCPUs (AMD EPYC), summing to 63 s."]}}